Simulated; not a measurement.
{"formula": "Ba3Ta2Se9", "space_group": "P2_1/c", "property": "relaxed structure and ground state", "method": {"name": "PBE+D3", "program": "dft", "in_general": "The crystal is relaxed with density functional theory in a plane-wave PAW code, using PBE+D3, with spin. That is PBE, a GGA functional, with the D3(BJ) correction for dispersion forces. DFT starts from a learned potential's guess (PET-MAD or PET-OMat) where that lies near the starting structure, and from the starting structure too where the guess goes far. A few collinear magnetic orders are tried wherever a moment survives, and the relaxation keeps the starting symmetry unless such an order lowers it. All this is at 0 K, for perfectly ordered crystals, without zero-point energy, spin–orbit coupling or a Hubbard U."}, "structure": {"cell": {"a": 7.293, "b": 12.309, "c": 17.496, "beta": 97.41}, "sites": [["Ba", "4e", 0.2388, 0.0887, 0.0826], ["Ba", "4e", 0.2484, 0.065, 0.4189], ["Ba", "4e", 0.2542, 0.7463, 0.7478], ["Ta", "4e", 0.2153, 0.0616, 0.8501], ["Ta", "4e", 0.2768, 0.0649, 0.653], ["Se", "4e", 0.0004, 0.0253, 0.2527], ["Se", "4e", 0.0138, 0.6514, 0.5815], ["Se", "4e", 0.0063, 0.1931, 0.6166], ["Se", "4e", 0.1957, 0.5882, 0.0687], ["Se", "4e", 0.2422, 0.2302, 0.7532], ["Se", "4e", 0.3172, 0.5815, 0.4391], ["Se", "4e", 0.4633, 0.2097, 0.8812], ["Se", "4e", 0.5013, 0.515, 0.2577], ["Se", "4e", 0.4924, 0.1612, 0.581]], "relaxed_in": "PBE+D3", "starting_structure": "a measured one from the Crystallography Open Database", "before_relaxation": {"space_group": "P2_1/c", "cell": {"a": 7.358, "b": 12.374, "c": 17.593, "beta": 97.36}, "sites": [["Ba", "4e", 0.2377, 0.0887, 0.084], ["Ba", "4e", 0.2449, 0.0703, 0.4203], ["Ba", "4e", 0.246, 0.7416, 0.7472], ["Ta", "4e", 0.2196, 0.0565, 0.8505], ["Ta", "4e", 0.2747, 0.0656, 0.6539], ["Se", "4e", 0.0017, 0.025, 0.2511], ["Se", "4e", 0.0022, 0.6521, 0.582], ["Se", "4e", 0.0106, 0.1902, 0.6153], ["Se", "4e", 0.2022, 0.5868, 0.0711], ["Se", "4e", 0.256, 0.2295, 0.7588], ["Se", "4e", 0.3127, 0.5838, 0.4398], ["Se", "4e", 0.4675, 0.2045, 0.8821], ["Se", "4e", 0.4916, 0.5177, 0.2596], ["Se", "4e", 0.4952, 0.1578, 0.585]]}}, "values": {"volume_Å3_per_atom": 27.81, "density_g_per_cm3": 6.33, "formation_energy_eV_per_atom": -1.298, "band_gap_eV": 1.14, "least_direct_gap_eV": 1.14, "magnetic_order": "none"}, "measured": ["Measured at an unlisted temperature: a = 7.358 Å, b = 12.374 Å, c = 17.593 Å and β = 97.36° (Chung and Lee, Inorganic Chemistry, 2013; COD 4337480). The relaxed volume is 2.0% smaller. In the measured cell, the relaxed fractional coordinates put every atom within 0.14 Å of its measured place. One Se atom's nearest Se in the measured crystal lies at 2.95 Å, and in the relaxed one those two lie 2.80 Å apart. Either the calculation or the measurement may be at fault, since published coordinates are often much less sure than the cell."], "notes_on_the_results": {"notes": ["Relaxed Ba₃Ta₂Se₉: space group P2_1/c, 56 atoms in the primitive cell, 27.81 Å³ per atom, 6.33 g/cm³", "Neighbours: Ba1 has 10 Se at 3.27 to 4.03 Å [2 more Se at 4.27 to 4.34 Å]. Ba2 has 11 Se at 3.26 to 4.04 Å [1 more Se at 4.38 Å]. Ba3 has 12 Se at 3.28 to 3.94 Å [distorted BaSe₁₂ anticuboctahedron]. Ta1 and Ta2 have 6 Se at 2.40 to 2.98 Å [TaSe₆ octahedron, uneven bonds, angles 59 to 106°]. Se1 and Se8 have 2 Ta (1 at 2.48 to 2.50 and 1 at 2.95 to 2.98 Å) and 4 Ba at 3.26 to 3.83 Å. Se2 has 1 Ta at 2.44 Å and 4 Ba (3 at 3.30 to 3.40 and 1 at 3.98 Å). Se3 has 1 Ta at 2.54 Å, 1 Se at 2.80 Å (Ta–Se–Se 61°) and 3 Ba (1 at 3.27, 1 at 3.29 and 1 at 3.69 Å). Se4 and Se6 have 1 Ta at 2.40 to 2.42 Å and 4 Ba (2 at 3.29 to 3.37 and 2 at 3.72 to 4.04 Å). Se5 has 2 Se at 2.60 and 2.80 Å, 2 Ta at 2.70 and 2.72 Å and 4 Ba at 3.62 to 3.84 Å. Se7 has 1 Ta at 2.58 Å, 1 Se at 2.60 Å (Ta–Se–Se 63°) and 2 Ba at 3.28 and 3.29 Å. Se9 has 1 Ta at 2.44 Å and 4 Ba (2 at 3.36, 1 at 3.47 and 1 at 3.59 Å). The shortest Ta–Ta distance is 3.54 Å.", "DFT ends in this structure both from the starting structure and from a learned potential's guess.", "Formation energy: −1.298 eV per atom, from bcc Ba (space group Im-3m), bcc Ta (space group Im-3m) and trigonal Se (space group P3_121).", "Magnetism: no moments survive from a start with parallel spins.", "Band gap (PBE+D3): 1.14 eV, direct, at Γ."]}, "run_times": {"this_calculation": ["The learned potential PET-MAD, first guess at the structure, which DFT may not use (56 atoms): 14 s on 4 vCPUs (AMD EPYC).", "PBE+D3 single point, 3 runs (56 atoms): from 23 s to 64 s (both of those: 6 k-points, spin-polarised) on 16 vCPUs, summing to 2.1 min.", "PBE+D3 relaxation, 2 runs (56 atoms): 71 s (4 k-points, 8 steps) and 84 s (6 k-points, 12 steps) on 16 vCPUs.", "PBE+D3 single point with band energies, 2 runs (56 atoms, 8 k-points): 32 s (bands at 11 k-points) and 69 s (bands at 33 k-points) on 16 vCPUs (Intel Xeon).", "s-dftd3, D3 dispersion energies at several volumes (56 atoms): 1 s on 4 vCPUs (AMD EPYC).", "Together these used 1.7 vCPU-hours."]}}